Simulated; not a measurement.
{"formula": "Nd3Co4Sn13", "space_group": "Pm-3n", "property": "Mössbauer parameters", "of": {"nucleus": "119Sn"}, "method": {"name": "r²SCAN", "program": "our DFT code", "known_error": "In our tests its isomer shifts missed 27 measured ones by 0.12 mm/s on average, and its splittings were typically a quarter off, and too large for tin(II)."}, "notes": ["The parameters are for atoms at rest. Velocities are for the γ ray of 23.87 keV. The splitting has the sign of eQVzz, for the excited level's tabulated quadrupole moment Q of −132 mb (Stone, IAEA, INDC(NDS)-0833, 2021). A site's number counts its element's sites in the structure's order.", "The isomer shift is against CaSnO₃ or SnO₂, from the density at the nucleus by a straight line that is fitted to the measured shifts of 27 sites. How well it ranks similar crystals hasn't been tested. Any hyperfine field from the 4f moments of Nd is left out.", "Spin–orbit coupling is left out, which can move the gradients at and beside Sn. In our tests it moved some heavy elements' by next to nothing, and Bi's in Bi₂Se₃ by over half.", "The remaining notes are on the crystal's structure and ground state.", "Nd is calculated as trivalent, with its 4f electrons held in the core, so their moment and levels are left out. Its PAW file is pslibrary's, regenerated with an added f projector that was set by agreement with VASP.", "r²SCAN puts the magnetic metals Cr, Fe and Co too low in energy beside many of their compounds, so one that has been made can seem unstable, most of all where that element is among its competing phases. r²SCAN puts grey tin, the reference for Sn, about 0.1 eV per atom too far below white tin, the metal (against the real difference in Mehl et al., arXiv:2010.07168). So a metal's formation energy can be about 0.1 eV too high for each Sn atom, as our fit to measured intermetallics also finds, with a wide scatter. That changes its energy above the hull only where elemental Sn is a competing phase.", "The ground state's values with spin–orbit coupling are our DFT code's without it, plus the changes that VASP finds in r²SCAN, since our DFT code can't add it with our PAW files that hold 4f electrons in the core."], "values": {"sites": {"Sn1": {"isomer_shift_mm_per_s": 2.59, "quadrupole_splitting_mm_per_s": 0}, "Sn2": {"isomer_shift_mm_per_s": 2.13, "quadrupole_splitting_mm_per_s": -1.81, "Vzz_1e21_V_per_m2": 20.7, "asymmetry": 0.57, "Vzz_axis": "at 90° to its shortest bond (to Co)"}}, "mean_isomer_shift_mm_per_s": 2.16}, "structure": {"cell": {"a": 9.577}, "sites": [["Nd", "6c", 0.25, 0, 0.5], ["Co", "8e", 0.25, 0.25, 0.25], ["Sn", "2a", 0, 0, 0], ["Sn", "24k", 0, 0.1579, 0.3022]], "relaxed_in": "r²SCAN", "starting_structure": "a calculated one from the Materials Project"}, "ground_state": {"method": "r²SCAN", "program": "our DFT code", "energy_above_hull_meV_per_atom": 38, "magnetic_order_without_4f_moments": "none"}, "notes_on_the_results": {"notes": ["By Löwdin's projections, Sn1's valence shell holds 1.59 s and 2.46 p electrons; Sn2's valence shell holds 1.47 s and 2.65 p electrons, of which the p orbital along the axis of Vzz holds 0.74 electrons, and the two across it 0.96 each on average. These counts move charge from anions to cations, so they compare only between sites with like neighbours, and to about 0.03 electron. In our tests such counts followed large changes of a gradient, but not always those of about 10%. In a few test crystals an s electron was worth about +3.6 mm/s of shift, and a p electron −0.4."]}, "run_times": {"this_property": ["Our DFT code, r²SCAN single point with electric field gradients, 2 runs (40 atoms): 27 s (54 k-points) and 51 s (128 k-points) on 16 vCPUs (Intel Xeon).", "Our DFT code, r²SCAN single point (40 atoms, 108 k-points): 60 s on 16 vCPUs (Intel Xeon).", "Together these used 37 vCPU-minutes."]}}